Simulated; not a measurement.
{"fragment": "H2", "formula": "H2", "covered_by": "N(CH3)2*, 6 in the cell, or 4.4 a nm²", "face": "γ-TiAl(110)", "about": "Part of a network of reactions for the thermal atomic layer deposition of TiAl on itself. The slab was cut from the crystal at rev-vdW-DF2's lattice (a = 2.808, c = 4.064 Å), and is 8.4 Å thick, with its lowest 57% of atoms held and Al outermost. Its indices are those of the usual four-atom cell, whose a is √2 times that one. In rev-vdW-DF2 it had the lowest surface energy, by only 1 to 3%, of 8 endings of 5 low-index faces that aren't polar, each in its smallest cell, at chemical potentials midway between those of the film's equilibria with its two neighbouring solids. In rev-vdW-DF2's tests of this slab with Cl, CO and an adatom, a finer k-mesh than the energies' moved an energy of adsorption by up to 0.02 eV (1.3%), a wider cell (where the site was the same) by 0.02 eV (1.4%), and more held layers by 0.09 eV (6.0%), where the percentages are of those energies' mean size. The film is taken to be this form of the crystal, though it may grow in another, or be amorphous. The clean slab has no moment in rev-vdW-DF2, but r²SCAN+rVV10 has a magnetic state that is 5 meV an atom lower, which isn't used.", "method": "Plane-wave PAW DFT in our DFT code. rev-vdW-DF2 made the structures and vibrations, from starts that learned potentials proposed, and r²SCAN+rVV10, optB88-vdW and RPBE are single points on those structures. optB88-vdW is close kin to rev-vdW-DF2, so their agreement shows little. RPBE has no dispersion, so it binds large fragments too weakly, to the slab and to each other. A star marks what is adsorbed. Energies are electronic, with no zero-point energy unless they say so. PET-MAD ran with D3 dispersion. The slab is Al48Ti36, with its lowest 48 atoms held, in a cell of 1.37 nm² by 27.5 Å, with a dipole correction. Its k-mesh is 2×2 shifted for structures and 3×3 for energies, which are extrapolated from a Gaussian smearing of 0.2 eV. Each energy had a search for lower electronic states. rev-vdW-DF2's also tested for a magnet, and the other methods have spin only where it found one. In a bond or a structure the slab's atoms are marked (s) and the layer's (l), and z is from the slab's highest atom under the layer alone. Atoms count as bonded within 1.22 times the sum of their covalent radii plus 0.1 Å, and hollows of different stacking aren't told apart. Wavenumbers are with the slab held still, so by the reduced mass the stretch of a bond to one of its atoms is too low, by up to about half where that atom is much the lighter. The layer is held still too, so the stretch of a heavy atom's bond to one of its light atoms can be several times too low. The layer's copies are spectators, and whatever the equation names is added to them. Every structure has that same count, which stay whole on the slab but are arranged anew, and its energy is taken against the layer alone, as its own search arranged it, which needn't be the lowest way. What is added can squeeze the spectators into the rest of a small cell, which can cost more than on a wide face at this coverage. Only a metal atom that is added, bare or in a complex, may bond to spectators, and not if one of its ligands is their like. Any other bond to one counts as another species, and so as another step. Whether such a layer would form, or last at a process's temperature, isn't tested here.", "the_layer_alone_in_rev-vdW-DF2": {"copies_by_their_bonds": {"N to 2 Al": 4, "N to 1 Al": 2}}, "known_errors": ["Against 9 binding energies of H, O and small molecules on Ru, Rh and Ir, derived from measurements, the mean absolute error was 0.33 eV (29% of the mean size) in rev-vdW-DF2, 0.49 (43%) in r²SCAN+rVV10, 0.33 (29%) in optB88-vdW and 0.29 (25%) in RPBE. In rev-vdW-DF2, all of them were too strong. RPBE's error is mostly that of NH₃ and two alkanes, which it binds too weakly or not at all. In rev-vdW-DF2, 7 differences between them of over 0.2 eV (0.61 on average) were 25% off, and 100% had the right sign. So rev-vdW-DF2 missed our pass mark (0.2 eV and 25%, with differences under 50% off and 85% right in sign). Trends between faces are barely tested. No measured case had a halogen, a precursor or a large ligand, or was on Mo or a compound.", "That check is of clean faces. Among spectators only two values were checked, water's binding among O on Ru and CO's barrier to burning among O on Rh (with 0.44 of a layer, against the measured 0.5), and the mean absolute error was 0.18 eV (20% of the mean size) in rev-vdW-DF2, 0.33 (37%) in r²SCAN+rVV10, 0.18 (21%) in optB88-vdW and 0.27 (30%) in RPBE. These are too few for a pass.", "A lower arrangement may exist. A fragment that is no step's reactant has seldom had such a start.", "Of 161 random states and tops on covered faces, a search twice as long from another seed found one lower by over 0.1 eV for 29 (18%), by 1.12 eV at most, and only a higher one for 25. It found one for 1 of the 2 that had none.", "In 14 random cases with no spin in the narrower cells, VASP's r²SCAN+rVV10 gave the saddles' heights over their two ends within 0.008 eV of this program's on average (1.0% of their mean size), and 0.04 eV at worst."], "search": "The learned potential PET-MAD relaxed 56 starts, and then 32 changes to the lowest. The starts brought the free molecule down onto the layer or into a hole in it, or took its poses from the clean face, so a lower form may lie behind a barrier. Some were set aside, as it broke up (1 start); it bonded to a spectator (1 start); one of the slab's atoms left its site (1 start). Another learned potential relaxed the lowest again. DFT relaxed 5 of the proposed structures.", "reaction": "H2(g) → H2*", "its_energy_eV": {"covered": {"rev-vdW-DF2": -0.07, "r²SCAN+rVV10": -0.07, "optB88-vdW": -0.11, "RPBE": 0.12, "range": "0.23 eV, of values near zero (0.04 eV without RPBE)", "signs": "differ, but only by RPBE's"}, "clean": {"rev-vdW-DF2": -0.05, "r²SCAN+rVV10": -0.04, "optB88-vdW": -0.06, "RPBE": 0.0}}, "rise_from_the_clean_face_eV": {"rev-vdW-DF2": -0.03, "r²SCAN+rVV10": -0.04, "optB88-vdW": -0.05, "RPBE": 0.12, "range": "0.17 eV, of values near zero (0.02 eV without RPBE)", "signs": "differ, but only by RPBE's"}, "in_rev-vdW-DF2": {"bonded": "it lies clear of the slab", "bonded_on_the_clean_face": "no bond to the slab", "bonds_to_the_slab_Å": "none, and the nearest contact is 3.58 Å", "own_bonds_Å": {"H1–H2": 0.75}, "bader_charge_e": -0.01, "bader_charges_e": {"H1": -0.0, "H2": -0.01}, "work_function_eV": {"the_layer_alone": 3.45, "with_it": 3.46}, "wavenumbers_cm-1": "19i 83 114 142 201 4263", "to_the_nearest_spectators_Å": ["H1–H(l) 2.60", "H1–H(l) 2.75", "H1–H(l) 2.99"], "structure_Å": "H1 0.00 0.00 3.05; H2 0.19 0.03 3.78; H(l) -2.33 0.99 2.47; H(l) 2.14 -0.61 1.43; H(l) 0.98 -2.61 1.96"}, "run_times": ["a search for a fragment's layers with the learned potential PET-MAD (192 atoms): 5,707 s on 16 vCPUs (AMD EPYC).", "anneals by molecular dynamics, and relaxations with a learned potential, and not DFT (138 atoms): 104 s on one shared H100.", "relaxations with a learned potential, and not DFT, 2 runs (138 to 140 atoms): 1 to 2 s each on one shared H100.", "rev-vdW-DF2 relaxation of a slab in our DFT code, 10 runs (138 to 140 atoms): 40 to 212 s each on 16 vCPUs (AMD EPYC, Intel Xeon).", "rev-vdW-DF2 single point on a slab in our DFT code, with a search for lower electronic states, 3 runs (138 to 140 atoms): 43 to 531 s each on 16 vCPUs (AMD EPYC, Intel Xeon).", "a search for a fragment's poses with the learned potential PET-MAD (86 atoms): 153 s on 16 vCPUs (Intel Xeon).", "a search for a fragment's poses among spectators with the learned potential PET-MAD (140 atoms): 615 s on 16 vCPUs (AMD EPYC).", "r²SCAN+rVV10 single point on a slab in our DFT code, with a search for lower electronic states, 2 runs (138 to 140 atoms): 264 to 307 s each on 16 vCPUs (AMD EPYC).", "optB88-vdW single point on a slab in our DFT code, with a search for lower electronic states, 2 runs (138 to 140 atoms): 78 to 102 s each on 16 vCPUs (AMD EPYC, Intel Xeon).", "RPBE single point on a slab in our DFT code, with a search for lower electronic states, 2 runs (138 to 140 atoms): 40 to 61 s each on 16 vCPUs (AMD EPYC).", "rev-vdW-DF2 force constants of an adsorbate by finite differences in our DFT code (140 atoms): 425 s on 16 vCPUs (Intel Xeon)."]}